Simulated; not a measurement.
{"formula": "Ca7H12At2", "space_group": "P-6", "property": "relaxed structure and formation energy", "method": {"name": "r²SCAN", "program": "our DFT code", "known_error": "On compounds other than oxides and halides in our tests, it missed measured formation enthalpies by 0.06 eV per atom and volumes by 1.6% on average."}, "notes": ["A learned potential took the relaxation's first steps, and DFT finished it. No distortion of lower symmetry was looked for, except any that an order of spins or orbitals brings, so the crystal may be unstable against one.", "The values with spin–orbit coupling rest on a further run, with no atom moved. All the others leave it out. In our tests on six compounds, our DFT code and VASP differed by 0.01 eV per atom on average in the coupling's effect on the formation energy.", "The hull is built from a list of measured and predicted phases of these elements, in the same method. Most of those were relaxed by a learned potential and then loosely by DFT, which in a few left the potential's cell as it was.", "The formation energy leaves out zero-point energy, which matters with so much hydrogen.", "A label such as Ca1 counts that element's sites, in the structure's order.", "Our list of phases has no other structure of this formula, so none was compared.", "Nearly all the compounds of At from which the hull is built are copies of like elements' compounds, so a missing competing phase is likelier than usual.", "Spin–orbit coupling, left out unless a result names it, is strong in At. In our r²SCAN tests it raised four astatides' formation energies by 0.2 eV per At atom, lowered KAtF₄'s by as much, and narrowed the astatides' gaps by up to 0.9 eV.", "Astatine has no stable isotope, so this crystal is radioactive.", "The gap in r²SCAN is typically 20 to 30% too narrow, by our tests.", "With spin–orbit coupling a gap in r²SCAN is usually too narrow, so it needn't be nearer the real one than the gap without."], "structure": {"cell": {"a": 9.732, "c": 3.867}, "sites": [["Ca", "1a", 0, 0, 0], ["Ca", "3j", 0.3945, 0.077, 0], ["Ca", "3k", 0.0889, 0.7167, 0.5], ["H", "3j", 0.1214, 0.2661, 0], ["H", "3j", 0.4165, 0.3599, 0], ["H", "3k", 0.0482, 0.4334, 0.5], ["H", "3k", 0.2059, 0.1033, 0.5], ["At", "1c", "1/3", "2/3", 0], ["At", "1f", "2/3", "1/3", 0.5]], "relaxed_in": "r²SCAN", "before_relaxation": {"source": "a guess, made by putting other elements into another crystal's structure, with its cell estimated from like compounds, by learned potentials and a fit to DFT's volumes", "space_group": "P-6", "cell": {"a": 9.707, "c": 3.829}, "sites": [["Ca", "1a", 0, 0, 0], ["Ca", "3j", 0.3921, 0.0768, 0], ["Ca", "3k", 0.088, 0.7174, 0.5], ["H", "3j", 0.1232, 0.265, 0], ["H", "3j", 0.4156, 0.3555, 0], ["H", "3k", 0.0504, 0.4333, 0.5], ["H", "3k", 0.2019, 0.0983, 0.5], ["At", "1c", "1/3", "2/3", 0], ["At", "1f", "2/3", "1/3", 0.5]]}}, "values": {"formation_energy_eV_per_atom": -0.739, "energy_above_hull_meV_per_atom": 69, "band_gap_eV": 3.31, "gap_is_direct": false, "least_direct_gap_eV": 3.74, "density_g_per_cm3": 3.73, "volume_Å3_per_atom": 15.1, "magnetic_order": "none", "formation_energy_with_spin_orbit_eV_per_atom": -0.717, "band_gap_with_spin_orbit_eV": 2.9, "least_direct_gap_with_spin_orbit_eV": 3.32, "dimensions_of_bonding": 3, "is_polar": false, "nearest_neighbours_Å": {"Ca–H": 2.22, "H–At": 3.21, "Ca–At": 3.22}, "neighbours": {"Ca1": "9 H (3 at 2.25 and 6 at 2.60 Å)", "Ca2": "7 H at 2.22 to 2.76 Å and 2 At at 3.22 Å (At–Ca–At 74°) [1 more At at 3.73 Å]", "Ca3": "7 H at 2.33 to 2.64 Å and 2 At at 3.29 Å (At–Ca–At 72°) [1 more At at 3.93 Å]", "H1": "4 Ca (1 at 2.22, 1 at 2.25 and 2 at 2.38 Å)", "H2": "4 Ca (2 at 2.36, 1 at 2.49 and 1 at 2.65 Å)", "H3": "4 Ca (2 at 2.26, 1 at 2.58 and 1 at 2.64 Å)", "H4": "5 Ca (1 at 2.33, 2 at 2.60 and 2 at 2.76 Å)", "At1": "6 H at 3.21 Å and 6 Ca at 3.29 Å", "At2": "6 Ca at 3.22 Å"}, "shortest_distances_of_other_pairs_Å": {"Ca–Ca": 3.53}, "lowest_mixture_of_other_formulas": [{"formula": "CaH2", "space_group": "Pnma", "share_of_atoms": 0.714, "formation_energy_eV_per_atom": -0.673, "structure_is_from": "the Materials Project"}, {"formula": "CaHAt", "space_group": "P4/nmm", "share_of_atoms": 0.286, "formation_energy_eV_per_atom": -1.149, "structure_is_by_analogy": true}], "energy_above_that_mixture_meV_per_atom": 69}, "notes_on_the_results": {"notes": ["Through its 9 H, Ca1 shares faces with 5 Ca, edges with 6 Ca, and corners with 6 Ca. Through its 7 H, Ca2 shares a face with 1 Ca, edges with 8 Ca and 1 At, and corners with 4 Ca and 2 At. Through its 7 H, Ca3 shares edges with 10 Ca and 2 At, and corners with 2 Ca. Through its 6 H, At1 shares faces with 2 At, edges with 9 Ca, and corners with 6 Ca.", "The formation energy is relative to fcc Ca, H₂ molecules and solid At₂ (a calculated form, as the solid has never been made).", "The relaxed crystal is itself among the listed phases, one built by analogy with a form of Ca₇H₁₂Cl₂.", "No moments survive from a start with parallel spins.", "The band gap is indirect, from K to H. The least direct gap lies at K."]}, "run_times": {"relaxation_and_ground_state": ["The learned potential PET-MAD, first guess at the structure, which DFT may not use (21 atoms): 12 s on 4 vCPUs (Intel Xeon).", "Our DFT code, r²SCAN single point, 3 runs (21 atoms): from 12 s (20 k-points) to 91 s (54 k-points, spin-polarised) on 4 vCPUs (Intel Xeon), summing to 2.5 min.", "Our DFT code, r²SCAN relaxation (21 atoms, 54 k-points, 9 steps): 67 s on 16 vCPUs (Intel Xeon).", "Our DFT code, r²SCAN single point with band energies, 2 runs (21 atoms, 54 k-points): 38 s (bands at 41 k-points) and 40 s (bands at 64 k-points) on 16 vCPUs (Intel Xeon).", "Our DFT code, r²SCAN+SOC single point with band energies, 2 runs (21 atoms, 20 k-points): 46 s (bands at 10 k-points) and 7.2 min (with a search for the band edges over many further k-points) on 16 vCPUs (Intel Xeon).", "Together these used 2.9 vCPU-hours."]}}